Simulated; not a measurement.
{"formula": "Tl2MoO4", "space_group": "C2", "property": "lattice thermal conductivity", "of": {"temperature_K": 600}, "method": {"name": "the phonons' Boltzmann equation by relaxation times, with three-phonon and isotope scattering, and wave-like tunnelling between branches, on forces from r²SCAN", "program": "The DFT code and phono3py 4.13, with our own scripts for the force constants", "known_error": "In our tests near 300 K, some in PBEsol, crystals that were too anharmonic for this method or had imaginary modes came out at 0.3 to 4 times the measured value."}, "notes": ["An element's sites are numbered in the order in which the structure lists them.", "Wavevectors q are in the reciprocal axes of the conventional cell.", "The vibrations are calculated without spin–orbit coupling, which can shift them with such heavy atoms.", "The remaining notes are on the crystal's structure and ground state.", "In a wide-gap oxide of Ti, V, Nb, Ta, Mo or W, the gap in r²SCAN is typically 0 to 15% below the measured edge of absorption, by our tests.", "With spin–orbit coupling a gap in r²SCAN is usually too narrow, so it needn't be nearer the real one than the gap without."], "caution": "Some of these results are doubtful; see the notes after them.", "structure": {"cell": {"a": 10.454, "b": 6.498, "c": 8.046, "beta": 91.41}, "sites": [["Tl", "2a", 0, 0, 0], ["Tl", "2b", 0, 0.0422, 0.5], ["Tl", "4c", 0.164, 0.4974, 0.8183], ["Mo", "4c", 0.1609, 0.5194, 0.3075], ["O", "4c", 0.0506, 0.7259, 0.3024], ["O", "4c", 0.0841, 0.3151, 0.1973], ["O", "4c", 0.1981, 0.4369, 0.5125], ["O", "4c", 0.1973, 0.0928, 0.7943]], "relaxed_in": "r²SCAN", "starting_structure": "a calculated one from the Materials Project"}, "values": {"conductivity_W_per_m_K": null}, "ground_state": {"method": "r²SCAN", "program": "dft", "energy_above_hull_meV_per_atom": 0, "magnetic_order": "none"}, "notes_on_the_results": {"notes": ["The conductivity isn't settled, since the fitted force constants give imaginary phonons, among them a long sound wave of 4i cm⁻¹ at q = (0, 1/7, 0) (in the Brillouin zone of C2), with 68% of its kinetic energy on Tl (40% on Tl3 and 15% on Tl1), 18% on Mo and 14% on O, which may be the fit's error or a real instability.", "With the imaginary modes simply left out, phono3py gives 0.45 W/(m K) at 600 K, as a mean over directions, with principal values from 0.41 to 0.49. That is by relaxation times and tunnelling, and without four-phonon scattering. It may be far off, and counts as no value. In our test in DFT, five real crystals with modes of up to 110i cm⁻¹ came out at 0.3 to 1.9 times their measured conductivities.", "A separate calculation of its harmonic spectrum, by frozen waves, found no imaginary mode at its own wavevectors."]}, "run_times": {"this_property": ["Drawing of randomly displaced supercells: 2 s on 4 vCPUs (AMD EPYC).", "r²SCAN single point, 72 runs: from 7 s to 19 s (both of those: 70 atoms, 4 k-points) on 16 vCPUs (AMD EPYC), summing to 13 min.", "r²SCAN single point, 74 runs: from 13 s (42 atoms, 4 k-points) to 27 s (56 atoms, 4 k-points) on 4 vCPUs (AMD EPYC), summing to 25 min.", "r²SCAN DFPT permittivity and Born charges with their ground state (14 atoms, 36 k-points, further k-points of its own for the field's response): 13 s on 16 vCPUs (AMD EPYC).", "phono3py, harmonic phonons, after a fit of force constants to given forces (14 atoms, 630 q-points): 5.2 min on 16 vCPUs (AMD EPYC).", "phono3py, phonon Boltzmann transport by relaxation times with three-phonon scattering, after a fit of force constants to given forces (14 atoms, 630 q-points): 7.0 min on 16 vCPUs (AMD EPYC).", "Together these used 8.4 vCPU-hours."]}}